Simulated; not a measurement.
{"property": "migration barrier of a dopant or an impurity", "host": "AlN", "host_structure": "wurtzite", "guest": "K", "defect": "interstitial K", "charge": 1, "unpaired_electrons": 0, "choice_of_charge": "Only this charge was tried. It needn't be the stable one at a given Fermi level.", "definition": "The highest point of the lowest path that was found on which the guest can travel without end in at least one direction, counted from the defect's lowest form (a form is a relaxed local minimum), at a fixed charge and spin. As for diffusion in equilibrium, the path needn't pass through that form, though a guest that starts there has to get out of it first. The guest may take a host atom's site while that atom stays beside it (within 3.3 Å for the lowest form, unless the path has a lower one, and about 4.7 Å on the way, or 0.3 Å more in the larger cell). It leaves out the energy to form the defect, and any trapping at others.", "method": "Plane-wave PAW DFT in our DFT code, on the host's r²SCAN lattice, with the supercell fixed and all atoms free. Forms were relaxed from many starts and joined by climbing-image elastic bands, in r²SCAN at 420 eV, in 96 sites with one mean-value k-point. The search then went on from its low forms and hops in 300 sites with the Γ point. In all it took 88 relaxations and 72 bands in r²SCAN. r²SCAN's barrier is from single points on the deciding structures, at 520 eV with one mean-value k-point. HSE06's adds to each of those the change from r²SCAN to HSE06 in the 96-site cell, where both relaxed the forms and the bands. HSE06 had no search of its own. The barrier has no spin polarisation. Single points at 420 eV, with the searches' k-points, then tested the lowest form and the highest saddle against r²SCAN's triplet and, if that lay under 2.5 eV above, against a start with opposite spins. Warnings about magnetism can come from those. A charged cell has a uniform background, and no correction, which would nearly cancel in a barrier. There is no zero-point, thermal, spin–orbit or added dispersion term.", "known_errors": "Against measured barriers of interstitials, r²SCAN missed 13 in covalent semiconductors, mostly silicon, by 0.11 eV on average (at worst 0.75 too low); 5 of H, Li and He in TiO₂, SnO₂ and In₂O₃ by 0.42 eV on average (at worst 1.15 too low); and 10 loosely measured ones, most in nitrides, by 0.43 eV on average (at worst 1.15 too low). HSE06 did about as well. None was of a halogen or in HfO₂, ZrO₂ or Al₂O₃, and a measured barrier can include trapping or be along a harder direction. The search can miss a lower form or path. A second one, with other random starts and twice the effort, moved 3 of 97 barriers by over 0.1 eV. VASP, on the same structures, came within 0.02 eV of 18 r²SCAN barriers of closed-shell defects in hosts with a gap, on average, and 0.11 at worst.", "doubts": ["Some of these results are doubtful; see the notes after them."], "migration_barrier_eV": {"r2SCAN": 0.97, "HSE06": 0.94}, "r2SCAN_barrier_is_for_travel": "within the (0 0 1) plane", "directions": {"about": "These are r²SCAN's as relaxed, and those by extent count from form A. Directions and planes are in the conventional cell, and stand for their equivalents, which together may span more dimensions than one path does. All but the lowest had a lighter search, and so are upper bounds.", "r2SCAN_barriers_by_extent_of_travel_eV": {"within the (0 0 1) plane": 0.97, "in all three dimensions": 2.75}}, "path": {"about": "Structures and energies here are r²SCAN's as relaxed, before the final single points, and energies count from form A. A letter stands for all of a form's copies by symmetry, and a hop may be taken either way. Up to five of the lowest forms are listed, with those on the path. Other atoms than those named may lie well off their sites.", "forms": {"A": {"r2SCAN_energy_eV": 0.0, "is": "K 0.9 Å from a site of Al, with a displaced Al atom 2.1 Å from it. Nearest to the guest are 1 N at 2.11 Å, 1 Al at 2.14 Å and 3 N at 2.50 Å."}, "B": {"r2SCAN_energy_eV": 0.05, "is": "K between the sites. Nearest to the guest are 1 N at 2.16 Å, 1 Al at 2.23 Å, 2 N at 2.38 Å, 2 Al at 2.54 Å and 2 N at 2.61 Å."}, "C": {"r2SCAN_energy_eV": 1.18, "is": "K 0.7 Å from a site of Al, with a displaced Al atom 2.3 Å from it. Nearest to the guest are 1 N at 2.17 Å, 1 Al at 2.31 Å and 3 N at 2.41 to 2.45 Å."}, "D": {"r2SCAN_energy_eV": 1.26, "is": "K 0.6 Å from a site of Al, with a displaced Al atom 2.5 Å from it. Nearest to the guest are 2 N at 2.29 to 2.31 Å, 2 N at 2.52 Å and 2 Al at 2.55 to 2.74 Å."}, "E": {"r2SCAN_energy_eV": 1.53, "is": "K between the sites. Nearest to the guest are 6 N at 2.21 to 2.38 Å, 3 Al at 2.25 Å and at least 3 Al at 2.57 Å."}}, "hops": [{"hop": 1, "between": ["A", "B"], "largest_moves": "K by 2.5 Å, Al by 1.2 Å, Al by 1.2 Å, N by 1.1 Å and N by 1.0 Å", "r2SCAN_energies_along_it_eV": [0.0, 0.05, 0.3, 0.89, 0.97, 0.88, 0.39, 0.05], "is_the_highest": true}], "a_sequence_of_hops_that_repeats": [1, 1], "at_the_highest_saddle": "Nearest to the guest are 6 N at 2.31 to 2.62 Å, 4 Al at 2.46 to 2.55 Å and at least 2 Al at 2.78 Å."}, "r2SCAN_as_relaxed_by_sites_in_the_supercell_eV": {"96": 0.62, "300": 0.97, "96, for the larger cell's form and saddle": 0.62}, "structures": {"about": "The cells are the host's r²SCAN ones. The atoms are those within 4.5 Å of the guest, in Å from it, as r²SCAN relaxed them. The saddle needn't lie beside the lowest form.", "space_group": "P6_3mc (186)", "conventional_cell_ang": [[3.107, 0.0, 0.0], [-1.553, 2.69, 0.0], [0.0, 0.0, 4.978]], "supercell_ang": [[0.0, 0.0, 14.935], [15.533, 0.0, 0.0], [-7.767, 13.452, 0.0]], "lowest_form": ["K 0.00 0.00 0.00", "N -0.01 0.00 2.11", "Al -0.01 0.00 -2.14", "N 1.58 0.91 -1.70", "N -0.01 -1.83 -1.70", "N -1.59 0.91 -1.70", "Al 1.62 0.94 1.93", "Al -0.01 -1.88 1.93", "Al -1.63 0.94 1.93", "N 3.03 0.02 1.02", "N 1.53 2.61 1.02", "N 1.49 -2.64 1.02", "N -1.54 2.62 1.02", "N -1.50 -2.64 1.02", "N -3.04 0.02 1.02", "Al 3.09 0.01 -0.92", "Al 1.55 2.67 -0.92", "Al 1.53 -2.68 -0.92", "Al -1.56 2.67 -0.92", "Al -1.54 -2.68 -0.92", "Al -3.10 0.01 -0.92", "N 3.08 -1.79 -1.49", "N -0.01 3.57 -1.49", "N -3.10 -1.79 -1.49", "Al 3.07 -1.78 1.63", "Al -0.01 3.55 1.63", "Al -3.08 -1.78 1.63", "N 0.00 0.00 -3.97", "Al -0.01 0.00 4.03", "Al 1.72 0.99 -3.59", "Al -0.01 -1.99 -3.59", "Al -1.73 0.99 -3.59", "N 1.68 0.97 3.78", "N -0.01 -1.95 3.78", "N -1.69 0.97 3.78"], "highest_saddle": ["K 0.00 0.00 0.00", "N -0.40 -1.56 1.66", "N 1.15 1.13 1.66", "N 1.24 -0.71 -1.83", "Al 1.23 -0.71 2.00", "N -1.97 1.14 1.02", "Al -0.41 -1.63 -1.88", "Al 1.20 1.17 -1.88", "Al -2.05 1.19 -0.94", "N -1.98 -0.63 -1.60", "N -0.44 2.03 -1.60", "Al -2.01 -0.67 1.79", "Al -0.43 2.08 1.79", "N 2.65 -1.53 1.02", "Al 2.69 -1.55 -0.91", "N -0.41 -3.41 -1.59", "N 2.75 2.06 -1.59", "Al -0.41 -3.37 1.72", "Al 2.71 2.04 1.72", "Al -3.49 -1.55 -0.88", "Al -0.40 3.80 -0.88", "N -3.50 -1.54 1.03", "N -0.41 3.81 1.03", "Al 1.25 -0.72 -3.71", "N 1.21 -0.70 3.83", "Al -2.10 -0.60 -3.51", "Al -0.53 2.12 -3.51", "N -0.45 -1.60 -3.90", "N 1.16 1.19 -3.90", "N -2.04 -0.61 3.67", "N -0.49 2.08 3.67", "Al -0.44 -1.59 4.04", "Al 1.16 1.18 4.04", "N -3.56 2.06 -1.50", "Al -3.52 2.04 1.63", "Al 1.14 -4.24 -0.88", "Al 4.24 1.13 -0.88"]}, "notes_on_the_results": {"doubts": ["r²SCAN's barrier changed by +0.34 eV from the smaller supercell to the larger, so it may not be converged in the cell's size."]}, "warnings_in_any_run_including_those_set_aside": {"cutoff_below_recommended": "The cutoff of 420 eV is below the recommended 500 eV.", "neb_end_point": "The last end point has a residual force of 0.349 eV/Å, so the barrier from this end point is underestimated."}, "run_times": ["a first look at one charge, with several r²SCAN relaxations side by side, in our DFT code (97 atoms): 129 s on 16 vCPUs (AMD EPYC).", "a stretch of the search, which is many r²SCAN relaxations and elastic bands, in our DFT code, 3 runs (97 to 301 atoms): 779 to 3,588 s each on 16 vCPUs (AMD EPYC).", "r²SCAN single point, in our DFT code, 2 runs (97 atoms): 13 to 15 s each on 16 vCPUs (AMD EPYC).", "r²SCAN single point, at the higher cutoff and on the finer mesh, in our DFT code, 3 runs (301 atoms): 34 to 46 s each on 16 vCPUs (AMD EPYC).", "relaxations in r²SCAN and then in HSE06, in our DFT code, 2 runs (97 atoms): 56 to 58 s each on 16 vCPUs (AMD EPYC).", "elastic bands in r²SCAN and then in HSE06, with their ends' relaxations, in our DFT code (97 atoms): 293 s on 16 vCPUs (AMD EPYC).", "HSE06 single point, in our DFT code (97 atoms): 30 s on 16 vCPUs (AMD EPYC).", "r²SCAN single points that test a closed shell against spin-polarised states, in our DFT code, 3 runs (97 to 301 atoms): 38 to 106 s each on 16 vCPUs (AMD EPYC)."]}